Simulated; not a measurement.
{"formula": "BaHf(PO4)2", "space_group": "C2/m", "property": "vacancy", "of": {"defect": "Hf vacancy", "charge": 0}, "method": {"name": "r²SCAN supercell, relaxed in a fixed cell", "program": "dft", "known_error": "In 25 pure metals the vacancy's energy was 0.3 eV from the measured one on average and up to 1.1 eV off, and five vacancies other than O's in compounds with a gap were 0.2 to 1.1 eV too low; no alloy or metallic compound was checked, and of magnetic compounds only two oxides, whose O vacancies were 0.3 and 0.9 eV too high."}, "notes": ["Only the neutral defect was calculated, though in a crystal with a gap a charged one may cost less.", "The values leave out spin–orbit coupling.", "The remaining notes are on the crystal's structure and ground state.", "The gap in r²SCAN is typically 20 to 30% too narrow, by our tests."], "structure": {"cell": {"a": 8.546, "b": 5.313, "c": 7.892, "beta": 93.46}, "sites": [["Ba", "2a", 0, 0, 0], ["Hf", "2c", 0, 0, 0.5], ["P", "4i", 0.3636, 0, 0.719], ["O", "4i", 0.2282, 0, 0.5828], ["O", "4i", 0.313, 0, 0.8991], ["O", "8j", 0.0349, 0.2637, 0.3111]], "relaxed_in": "r²SCAN", "starting_structure": "a calculated one from the Materials Project"}, "values": {"formation_energy_with_its_atom_put_in_its_element_eV": null, "element_as": null, "change_of_net_moment_muB": null}, "ground_state": {"method": "r²SCAN", "program": "dft", "energy_above_hull_meV_per_atom": 0, "magnetic_order": "none"}, "notes_on_the_results": {"notes": ["Its energy isn't settled. Of the 63 atoms over 5.0 Å away, it moves 1 by more than the 0.5 Å that is allowed. The largest such move is Ba's 0.57 Å, so the supercell may be too small for it, or the crystal unstable. With the atom put back, the supercell doesn't return to the crystal's state, but stays 2.84 eV above it. In a supercell of 96 atoms that repeats every 11.3 Å, the calculation gave 17.48 eV for the vacancy, against hcp Hf (space group P6_3/mmc). Relaxed again without the vacancy, the supercell stays 2.84 eV above the undistorted crystal, so the vacancy is set against the undistorted one, with only 0.05 eV taken off for that. A lone vacancy's energy in this crystal may be very different, so nothing here counts as a value. A learned potential (PET-OMat) gave DFT its first guess. Eight further starting structures for DFT had a new bond or two between the vacancy's anions, or one anion moved into the empty site. One of the second kind gave the lowest form."]}, "run_times": {"this_property": ["The learned potential PET-OMat, relaxations of a supercell with a vacancy (95 atoms, 1 defect position): 2.3 min on 16 vCPUs (AMD EPYC).", "r²SCAN relaxation in a fixed cell, 20 runs (6 k-points): from 58 s (95 atoms, spin-polarised, 6 steps) to 3.7 min (95 atoms, spin-polarised, 12 steps) on 16 vCPUs (AMD EPYC), summing to 39 min.", "r²SCAN single point, 41 runs: from 39 s to 2.3 min (both of those: 95 atoms, 6 k-points, spin-polarised) on 16 vCPUs, summing to 42 min.", "r²SCAN single point, 2 runs (12 atoms): 10 s (48 k-points) and 14 s (96 k-points) on 4 vCPUs (AMD EPYC).", "Together these used 22 vCPU-hours.", "Its runs, timed or not, include those on the perfect crystal, but not any shared ones behind its element's energy."]}}